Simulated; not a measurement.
{"title": "The resistivity that dilute I adds to Ir", "method": "Plane-wave PAW DFT in our DFT code, at 570 eV with a Fermi–Dirac smearing of 0.1 eV. In a small cell of 64 sites, r²SCAN relaxed each defect from one or more shaken starts with no symmetry, and the lowest end was searched for lower electronic and magnetic states in each functional but LAK, which is run without spin, and only where r²SCAN finds no moment. A moment that gains under 0.01 eV is dropped. That form, and up to two within 0.2 eV of it, were then relaxed with their symmetry held in a large cell of 216 sites at the crystal's own lattice, which chose between them. The resistivity is that of a lone defect in the infinite metal, to all orders in the large cell's self-consistent potential (on 4×4×4 k-points), and is averaged over its equivalent sites and orientations. One at.% is one defect for each 100 of the crystal's atoms. PBEsol, RPBE and LAK take the same structure, scaled to their own volume of the crystal. It's the cold, dilute limit, with no phonons, clusters or Kondo effect, and with no spin–orbit coupling unless that is named.", "our tests": "In our r²SCAN tests on about ten symmetric defects in six good metals, a denser mesh or a smearing of 0.04 eV changed the resistivity by at most 2%, and a cell of half the size by at most 4% (or 5% for one very weak scatterer). On 28 impurities' places, about twice as many fresh starts of the same kinds found nothing lower by more than about 0.01 eV, but other kinds of start often did. The functionals' spread is no bound on the error. Where H, B, C, N, O, F, P, S, Cl or Ar stands for a host atom, it was also searched from farther off that site. That found a lower form or pair at about one site in five, as their records say. Other guests had that search only in a few roomy hosts. About 600 of the searched sites also had a wider search in VASP, which led to a still lower form or pair at about 4% of them, so some of the rest probably have one too.", "lab check": "This method passed its lab check on elemental metals. The main method differed from the measured residual resistivities of 67 solutes and vacancies, in 12 elemental metals, by 30% on average, where our limit for passing is 35%. The 6 vacancies were off by a factor of 1.6 on average (5 too high), and the 12 solutes in cobalt by a factor of 1.6 on average (11 too low). The worst was a magnetic solute, too low by a factor of 4.9 in r²SCAN, but within a quarter in three other functionals. The main method differed from 6 less certain values, among them Ru's only two, by a factor of 2.3 on average. We found no measurement for Rh, Ir or a compound.", "host": {"formula": "Ir", "structure": "fcc", "space group": "Fm-3m (225)", "a, b and c in r²SCAN, Å": [3.846, 3.846, 3.846]}, "defects": [{"defect": "I on the Ir site", "the added resistivity in the dilute limit, in µΩ·cm per at.%, as a mean over directions": {"r²SCAN": 5.65, "PBEsol": 5.53, "RPBE": 5.55, "LAK": 5.85}, "the methods' range, as % of their mean": 6, "that resistivity from the small cell, in r²SCAN": {"relaxed": 5.65, "with the host's atoms left on their sites": 5.37, "relaxed, with spin–orbit coupling": 6.38}, "the relaxed defect, in r²SCAN": {"nearest atoms' distances from it, Å (and those of their sites in the perfect crystal)": ["12 Ir at 2.78 (2.72)"], "largest move of a host atom, Å": 0.06, "swelling of the crystal at a fixed number of sites, Å³, from the stress": 8.2, "Bader charge, e": 0.55}, "search": {"starts": 1}}], "series": ["The resistivity of I in place of an atom in conductors for wiring", "The resistivity of foreign atoms on the Ir site of Ir"], "structures, in r²SCAN": {"crystal": {"primitive vectors, Å": [[0.0, 1.9228, 1.9228], [1.9228, 0.0, 1.9228], [1.9228, 1.9228, 0.0]], "atoms, Å": ["Ir 0 0 0"], "supercell, in primitive vectors": [[6, 0, 0], [0, 6, 0], [0, 0, 6]]}, "I on the Ir site": {"place in the crystal, Å": [0.0, 0.0, 0.0], "nearest atoms, from there": ["I 0 0 0", "Ir 1.968 1.968 0", "Ir -1.968 -1.968 0", "Ir 1.968 0 1.968", "Ir 0 -1.968 1.968", "Ir -1.968 0 -1.968", "Ir 0 1.968 -1.968", "Ir 0 1.968 1.968", "Ir -1.968 0 1.968", "Ir -1.968 1.968 0", "Ir 0 -1.968 -1.968", "Ir 1.968 0 -1.968", "Ir 1.968 -1.968 0", "Ir 0 0 3.838", "Ir 0 3.838 0", "Ir -3.838 0 0", "Ir 3.838 0 0", "Ir 0 -3.838 0", "Ir 0 0 -3.838"]}}, "run_times": ["r²SCAN relaxation of the perfect crystal in our DFT code (1 atoms): 4 s on 8 vCPUs (AMD EPYC).", "r²SCAN relaxations from several starts, without symmetry, in our DFT code (64 atoms): 1,405 s on 16 vCPUs (Intel Xeon Platinum 8488C).", "r²SCAN search for lower electronic states in our DFT code (64 atoms): 864 s on 16 vCPUs (Intel Xeon).", "PBEsol stresses of the perfect crystal, for its volume, in our DFT code (1 atoms): 7 s on 8 vCPUs (AMD EPYC).", "PBEsol search for lower electronic states in our DFT code (64 atoms): 230 s on 16 vCPUs (Intel Xeon 6975P-C).", "RPBE stresses of the perfect crystal, for its volume, in our DFT code (1 atoms): 7 s on 8 vCPUs (AMD EPYC).", "RPBE search for lower electronic states in our DFT code (64 atoms): 224 s on 16 vCPUs (AMD EPYC).", "r²SCAN relaxation in our DFT code (216 atoms): 257 s on 16 vCPUs (Intel Xeon 6975P-C).", "r²SCAN residual resistivity in our DFT code, 3 runs (64 to 216 atoms): 39 to 597 s each on 16 vCPUs (AMD EPYC, Intel Xeon Platinum 8488C).", "PBEsol residual resistivity in our DFT code (216 atoms): 317 s on 16 vCPUs (AMD EPYC).", "RPBE residual resistivity in our DFT code (216 atoms): 730 s on 16 vCPUs (Intel Xeon).", "LAK stresses of the perfect crystal, for its volume, in our DFT code (1 atoms): 8 s on 8 vCPUs (AMD EPYC).", "LAK residual resistivity in our DFT code (216 atoms): 818 s on 16 vCPUs (Intel Xeon).", "r²SCAN+SOC residual resistivity in our DFT code (64 atoms): 564 s on 16 vCPUs (Intel Xeon 6975P-C).", "r²SCAN single point on the perfect supercell in our DFT code, 2 runs (64 to 216 atoms): 8 to 52 s each on 16 vCPUs (AMD EPYC).", "PBEsol single point on the perfect supercell in our DFT code (216 atoms): 41 s on 16 vCPUs (AMD EPYC).", "RPBE single point on the perfect supercell in our DFT code (216 atoms): 55 s on 16 vCPUs (AMD EPYC).", "r²SCAN stresses of the perfect crystal, for its volume, in our DFT code (1 atoms): 6 s on 8 vCPUs (AMD EPYC)."]}